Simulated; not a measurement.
{"formula": "Mo5Si3", "space_group": "P6_3/mcm", "property": "phonon-limited electrical resistivity", "method": {"name": "Harmonic phonons and their coupling to the electrons by linear response in r²SCAN, without spin–orbit coupling, and then the Boltzmann equation, whose result our own script scales to the converged plasma energy", "program": "dft", "known_error": "In our tests it gave 0.35 to 1.6 times the measured resistivities of 37 compounds, and typically 0.85 times."}, "notes": ["The mesh of phonons stands for a supercell 15 Å wide. The electrons' smearing of 0.4 eV, with which the phonons were calculated, can hide a weak charge-density wave. For the sums over the Fermi surface, the phonons and their coupling were interpolated onto a much denser mesh.", "The resistivity that is given without an axis is the inverse of the conductivity's mean over directions, the mean free path is a mean too, and the plasma energy a root mean square.", "In our tests on 20 superconductors, λ in r²SCAN was typically 1.5 times the value inferred from experiment.", "The remaining notes are on the crystal's structure and ground state.", "A real form can lie above another if it is made at high pressure or temperature. DFT can also misrank two forms, as r²SCAN puts rutile above anatase, and hcp Co above bcc."], "caution": "Some of these results are doubtful; see the notes after them.", "values": {"resistivity_300K_microohm_cm": 71, "resistivity_by_axis_300K_microohm_cm": {"a": 92, "c": 49}, "resistivity_rise_300K_percent_per_K": 0.38, "resistivity_77K_microohm_cm": 9.8, "resistivity_of_8nm_wire_along_best_of_three_axes_300K_microohm_cm": 57, "current_weighted_mean_free_path_300K_nm": 2.0, "drude_lifetime_300K_fs": 6.2, "electronic_thermal_conductivity_by_wiedemann_franz_300K_W_per_m_K": 10, "plasma_energy_eV": 3.3, "plasma_energy_by_axis_eV": {"a": 2.9, "c": 4.0}, "root_mean_square_fermi_speed_1e6_m_per_s": 0.29, "states_of_both_spins_at_fermi_level_per_eV_per_atom": 0.74, "electron_phonon_coupling_lambda": 0.64, "transport_electron_phonon_coupling": 0.66, "phonon_energy_below_which_half_of_the_transport_coupling_lies_meV": 18, "phonon_energy_below_which_half_of_the_resistivity_at_77K_lies_meV": 16}, "measured": ["Measured on Mo5Si3 (tetragonal T1, I4/mcm): resistivity 45.9 μΩ cm.", "Measured on Mo5Si3 (I4/mcm): resistivity 45.9 μΩ cm (298 K)."], "structure": {"cell": {"a": 7.268, "c": 5.035}, "sites": [["Mo", "4d", "1/3", "2/3", 0], ["Mo", "6g", 0.2405, 0, 0.25], ["Si", "6g", 0.6058, 0, 0.25]], "relaxed_in": "r²SCAN", "starting_structure": "a calculated one from the Alexandria database"}, "ground_state": {"method": "r²SCAN", "program": "dft", "energy_above_hull_meV_per_atom": 101, "magnetic_order": "none"}, "notes_on_the_results": {"notes": ["The density of states is averaged over much less than 0.1 eV, and a mean over that range differs from it.", "In μΩ cm, the resistivity is 1207 times the transport coupling, λ_tr, over the square of the plasma energy in eV, times 0.94 for how fully 300 K excites the phonons, and times 1.05 for the rest: the current favours the states that scatter least, and the bands change within kT of the Fermi level. The rise with temperature and the value at 77 K are by Ziman's formula, which at 77 K lay 10 to 80% above the full Boltzmann equation in our tests.", "The mean free path is so short that a real crystal's resistivity would begin to saturate, below the value given. The wire is a square one along c, the best of three directions at right angles, whose walls scatter every electron diffusely. Wires in other directions may differ: in our two tests on cubic metals, they gave up to 7% more in NiAl, and about twice as much in ReO₃.", "The mean free path isn't scaled to the converged plasma energy, and its convergence with the mesh for the Fermi surface wasn't checked. With an eighth of the points on the mesh for the Fermi surface, the resistivity comes out within 1%, and the wire's differs by 1%. The full mesh's density of states is within 3% of the converged one. The phonons' own mesh wasn't refined. At q = (0, 0, 0.5) and q = (0.5, 0, 0.5) in the reciprocal axes of the cell that is given, where a distortion would double the primitive cell, the phonons are merely interpolated, so an instability there could be missed.", "The remaining notes are on the crystal's structure and ground state.", "The crystal lies 101 meV per atom above another structure of this formula, a measured one (COD 1537674) in space group I4/mcm."]}, "run_times": {"this_property": ["r²SCAN single point, 2 runs (16 atoms): 10 s (80 k-points) and 20 s (490 k-points) on 4 vCPUs (AMD EPYC).", "r²SCAN relaxation (16 atoms, 200 k-points, 3 steps): 8 s on 16 vCPUs (AMD EPYC).", "r²SCAN DFPT electron–phonon coupling with its ground state, Boltzmann resistivity and Eliashberg equations (16 atoms, 96 k-points, 12-point q-mesh, 2,592-point fine k- and q-mesh): 9.6 min on 60 vCPUs (Intel Xeon).", "Together these used 9.7 vCPU-hours."]}}